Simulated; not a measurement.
{"formula": "PtTeSe", "space_group": "P3m1", "property": "band gap", "method": {"name": "HSE06, without phonons or spin–orbit coupling, but for the values that name the coupling", "program": "dft", "known_error": "In our tests HSE06 closed several narrow gaps, of up to 0.3 eV, and an optical one of 0.75 eV. A zero can also be false where the real crystal has a lower symmetry."}, "notes": ["The calculation keeps the crystal's symmetry, so it could miss a gap that needs orbitals or charges to order, or atoms to pair."], "values": {"band_gap_eV": 0.0, "band_gap_with_spin_orbit_eV": 0.0}, "structure": {"cell": {"a": 3.905, "c": 5.142}, "sites": [["Pt", "1a", 0, 0, 0], ["Te", "1b", "1/3", "2/3", 0.2698], ["Se", "1c", "2/3", "1/3", 0.7543]], "relaxed_in": "r²SCAN+rVV10", "starting_structure": "a calculated one from the Materials Project"}, "ground_state": {"method": "r²SCAN+rVV10", "program": "dft", "energy_above_hull_meV_per_atom": 14, "band_gap_eV": 0.0, "band_gap_with_spin_orbit_eV": 0.0, "magnetic_order": "none"}, "notes_on_the_results": {"notes": ["When HSE06 is made self-consistent with spin–orbit coupling, there is still no gap."]}, "run_times": {"this_property": ["HSE06 single point with band energies (3 atoms, 288 k-points, bands at 3 k-points): 55 s on 16 vCPUs (Intel Xeon).", "HSE06 single point (3 atoms, 288 k-points): 37 s on 16 vCPUs (AMD EPYC).", "r²SCAN+SOC single point with band energies (3 atoms, 525 k-points, with a search for the band edges over many further k-points): 23 s on 4 vCPUs (AMD EPYC).", "HSE06+SOC single point with band energies (3 atoms, 288 k-points, bands at 2 k-points): 91 s on 16 vCPUs (AMD EPYC).", "r²SCAN single point, 2 runs (3 atoms): 5 s (144 k-points) and 28 s (3,757 k-points) on 4 vCPUs (AMD EPYC).", "r²SCAN single point with band energies (3 atoms, 800 k-points, bands at 406 k-points): 22 s on 4 vCPUs (AMD EPYC).", "Together these used 54 vCPU-minutes."]}}